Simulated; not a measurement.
{"formula": "C12N2Br2F8", "space_group": "P2_1/c", "property": "spin–orbit splittings at the band edges", "method": {"name": "r²SCAN with spin–orbit coupling", "program": "dft", "known_error": "In our tests on 11 semiconductors with no atom heavier than tellurium, r²SCAN's split-off energies were typically 5% under the measured ones (in Carrier and Wei, arXiv:cond-mat/0403409), while its gaps are usually too narrow, and its spin splittings have had only one test against measurement (Sakano et al., arXiv:1205.3005)."}, "notes": ["The bands, and so the gap, were made self-consistent with spin–orbit coupling, with no atom moved.", "The crystal has an inversion, which with time reversal keeps every level twofold, so no band's spins are split.", "Coordinates of k are in the reciprocal axes of the conventional cell.", "The remaining notes are on the crystal's structure and ground state.", "In a crystal of molecules, the gap in r²SCAN+rVV10 was typically 35 to 45% narrower than by G₀W₀ in our tests."], "values": {"r²SCAN_gap_without_the_coupling_eV": 2.03, "r²SCAN_gap_with_the_coupling_eV": 2.03, "valence_top_at": "near k = (0.5, 0.42, 0)", "conduction_bottom_at": "Γ", "valence_spin_splitting_meV": 0, "valence_spin_splitting_coefficient_α_eV_Å": 0, "conduction_spin_splitting_meV": 0, "conduction_spin_splitting_coefficient_α_eV_Å": 0}, "structure": {"cell": {"a": 10.051, "b": 7.543, "c": 8.601, "beta": 106.94}, "sites": [["C", "4e", 0.1179, 0.0269, 0.1944], ["C", "4e", 0.1593, 0.64, 0.7655], ["C", "4e", 0.1751, 0.176, 0.2882], ["C", "4e", 0.2513, 0.6544, 0.9198], ["C", "4e", 0.2686, 0.1611, 0.4409], ["C", "4e", 0.3081, 0.5046, 0.0088], ["N", "4e", 0.0271, 0.0663, 0.0428], ["Br", "4e", 0.4369, 0.5265, 0.2132], ["F", "4e", 0.1117, 0.7104, 0.188], ["F", "4e", 0.1389, 0.1625, 0.7295], ["F", "4e", 0.286, 0.6848, 0.4826], ["F", "4e", 0.3209, 0.192, 0.0219]], "relaxed_in": "r²SCAN+rVV10", "starting_structure": "a measured one from the Crystallography Open Database"}, "ground_state": {"method": "r²SCAN+rVV10", "program": "dft", "energy_above_hull_meV_per_atom": 355, "magnetic_order": "none"}, "notes_on_the_results": {"notes": ["Without the coupling, neither edge is a threefold level that lies clear of the other bands, so no split-off energy is given."]}, "run_times": {"this_property": ["r²SCAN single point, 2 runs (48 atoms): 9 s (72 k-points) and 13 s (18 k-points) on 16 vCPUs.", "r²SCAN single point with band energies, 2 runs (48 atoms, 18 k-points): 15 s (bands at 18 k-points) and 39 s (bands at 69 k-points) on 16 vCPUs (Intel Xeon).", "r²SCAN+SOC single point with band energies (48 atoms, 18 k-points, with a search for the band edges over many further k-points): 33 s on 16 vCPUs (Intel Xeon).", "Together these used 29 vCPU-minutes."]}}